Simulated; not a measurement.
{"subject": "A step of wet etching: the Si–Si bond of Si(SiH₃)₂F–SiH₃, attacked in water by HF with H₃O⁺, with 3 further water molecules", "context": "The cluster is a free molecule that stands for one site of silicon, with no lattice to hold it. The etchant is met in acidified HF. Clusters and etchants are crossed systematically, so this needn't be a workable etch, and one step's rate isn't a film's etch rate.", "cluster_smiles": "F[Si:1]([SiH3])([SiH3])[SiH3:2]", "etchant_smiles": "[FH:3].[OH3+]", "numbered_atoms": "1 is the centre, 2 leaves it, and 3 or an atom like it attacks. Protons on N, O, S and halogens are free to move, so the names are of the starting forms.", "total_charge": 1, "method": {"search": "A learned potential (OrbMol-v2), with a correction for the solvent that we fitted to DFT, searched at random for the complexes, intermediates and saddles, with protons passing directly or by way of the other molecules. It kept only paths on which the named etchant breaks the named bond, though a water may bind the centre too, and which leave the cluster's other bonds whole. So an attack by another of the molecules, on another bond or on a capping group may be faster. Most of that search ran on a quicker network that we taught to copy the potential, which then refined the lowest. All structures are closed shells, so no path by way of radicals, or of the solid's own electrons and holes, was searched.", "structures_and_vibrations": "B3LYP-D4 in PySCF, in a C-PCM continuum of water with SMD's radii (but at least 2 Å for metals), then converged the lowest candidates, followed each saddle downhill to both its ends by relaxations in short steps, and gave the vibrations, by differences of its forces. Its basis is def2-SVP on H to F, and def2-TZVP on heavier atoms without the main groups' f functions, with diffuse functions on N, chalcogens and halogens. Every structure, vibration and energy here is from DFT or beyond. ", "energies": "Final energies are single points by PySCF, in the def2-TZVPD basis with density fitting, in SMD's continuum of water at 25 °C, with SMD18's radii for Br and I and at least 2 Å for each metal. Elements past Kr have def2's scalar-relativistic core potentials, and there is no other relativity, no spin–orbit coupling and no counterpoise correction. The second continuum is C-PCM, with 1.2 times the van der Waals radii (1.32 Å for H, and at least 2.4 Å for metals) and no surface tensions. The values in a vacuum are on the same structures. There most ions with two or more negative charges don't bind their last electrons, which only the basis holds in. CCSD(T) is a composite estimate of its basis limit in a vacuum, with ωB97M-V's solvation energy added: Hartree–Fock in quadruple zeta, MP2's correlation extrapolated from triple and quadruple zeta (both by PySCF), and Psi4's DLPNO-CCSD(T) less its local MP2 in triple zeta, with its normal cut-offs, but for a tight one on pairs and looser ones on triples. The bases are jun-cc-pV(n+d)Z for H, B to F and Al to Cl, cc-pwCVnZ for the d block, and aug-cc-pwCVnZ less its highest diffuse shell for the heavier p block, with core potentials from Cu on. The d block's outer cores and the heavier p block's d shells are correlated, and other cores are frozen. On 14 small reactions of ours, the local approximation was 0.014 eV (0.6% of their mean size) from canonical CCSD(T) on average, and at most 0.04 eV (3%), and bound every complex a little too weakly.", "charges_and_bond_orders": "Charges, Wiberg's bond orders (both in intrinsic atomic orbitals) and frontier levels are ωB97M-V's in SMD. Atoms are numbered by their lines in that point's own structure, and angles are in degrees.", "free_energies": "A free energy adds to each method's energy the zero-point and thermal terms of a rigid rotor and harmonic oscillator, with Grimme's free-rotor entropy for soft modes, at 1 mol/L. Each state is the lowest arrangement that was found for it, with no symmetry number or entropy of conformers, so values are for one bond. Changes of conformer and of hydrogen bonds, the moves of protons away from an intermediate's centre or within the reactants' and products' complexes, and a metal's uptake of water are all taken to be fast.", "barriers_and_rates": "The barrier is the largest rise in free energy along the path, from the separate reactants, their complex, or any intermediate that is reached before that rise's top. B3LYP-D4, with estimated thermal terms, judges which minima off the path are so reached. But where such a minimum seemed deep enough to raise the barrier, and its way in lay within about 30 kJ/mol of that top, ωB97M-V at 25 °C settles it for all methods. Every method's barrier is along the path that is lowest by ωB97M-V, which needn't be its own lowest. Rates are Eyring's, with no tunnelling or recrossing. The continuum is that of pure water at 25 °C at every temperature, which is a rough stand-in for a hot or concentrated bath, and its own entropy is counted in the energy. Bringing molecules together costs a gas's entropy here, so a barrier from the separate reactants probably grows too fast with temperature, by roughly 15 kJ/mol in 100 K, and these rates give no reliable activation energy."}, "known_errors": "These calculations missed their check against measurements, in every method. On 31 measured rates of molecules in water, ωB97M-V's barriers are 13 kJ/mol (17%) off on average, which is over a hundredfold in rate. It orders 49 of 53 clearly different pairs of molecules' rates rightly, but its differences are about as far off as the measured ones are large. Against 19 etch rates of Si, Ge and their compounds, each taken as one site's barrier, it's 27 kJ/mol (30%) off, and orders only 16 of 21 clear pairs rightly, so it doesn't predict selectivities. Its 22 activation energies are 30 kJ/mol (51%) too low on average. No molecule tested an oxidation, fluoride's attack on Si, or any bond of Si or Ge but Si–O, and nothing tested HfO₂, ZrO₂, a low-k film or any III–V compound but AlN. For Si–Si and Si–H bonds, ωB97M-V's barriers are 4 kJ/mol (5%) off on average against five etch rates of silicon, in baths with no oxidant. In our own tests, three new searches in place of the one, with an earlier and less thorough way of following them up, moved 102 barriers by 4 kJ/mol (6%) on average, 13 of them by over 10, and by at most 26. Converging and vibrating the structures again in a triple-zeta basis on every atom moved 21 smaller cases' barriers by 1.2 kJ/mol (1.4%) on average, and by at most 4. The forces leave out the grid's response. Adding it, on a finer grid, moved 34 structures' free energies by 0.3 kJ/mol on average (0.4% of a typical barrier), and by at most 3.", "separate_reactants": {"about": "The zero of every level is the cluster alone at 1 mol/L, and the etchant together with its waters at 1 mol/L, each in the continuum. That leaves out the coming together of HF and H₃O⁺ from a dilute bath, whose free energy is +21 kJ/mol by ωB97M-V at 1 mol/L, from three waters round each.", "cluster": {"centre": "Si2", "centre's_charge": 0.55, "centre's_neighbours": [{"atoms": "Si2–Si5", "group": "SiH₃, which leaves", "length_ang": 2.353, "bond_order": 0.97, "charge": 0.38}, {"atoms": "Si2–F1", "group": "F", "length_ang": 1.655, "bond_order": 0.59, "charge": -0.59, "hydrogen_bonds_accepted": 0, "angle_from_the_leaving_atom": 108}, {"atoms": "Si2–Si3", "group": "SiH₃", "length_ang": 2.353, "bond_order": 0.97, "charge": 0.38, "angle_from_the_leaving_atom": 111}, {"atoms": "Si2–Si4", "group": "SiH₃", "length_ang": 2.353, "bond_order": 0.97, "charge": 0.38, "angle_from_the_leaving_atom": 111}], "highest_filled_eV": -9.659, "lowest_empty_eV": 0.557}, "etchant_with_its_waters": {"molecules": "HF + H₃O⁺ + 3 H₂O", "highest_filled_eV": -12.274, "imaginary_modes_counted_as_real_per_cm": ["30i"]}}, "mechanism": "associative: the centre takes a new group, and the bond breaks afterwards", "lowest_path_found": [{"point": "the reactants' complex", "molecules": "Si₄H₉F + HF + H₃O⁺ + 3 H₂O", "free_energy_at_25_C_kJ_per_mol": {"ωB97M-V": 33.4, "PBE0-D3(BJ)": 30.6, "r²SCAN-D4": 34.0, "LC-ωPBE-D3(BJ)": 33.1, "ωB97M-V in C-PCM": 37.6}, "energy_without_thermal_terms_by_ωB97M-V_kJ_per_mol": -21.7, "centre": "Si2", "centre's_charge": 0.51, "centre's_neighbours": [{"atoms": "Si2–Si5", "group": "SiH₃, which leaves", "length_ang": 2.352, "bond_order": 0.97, "charge": 0.4}, {"atoms": "Si2–F1", "group": "F", "length_ang": 1.675, "bond_order": 0.56, "charge": -0.57, "hydrogen_bonds_accepted": 1, "angle_from_the_leaving_atom": 107}, {"atoms": "Si2–Si3", "group": "SiH₃", "length_ang": 2.353, "bond_order": 0.97, "charge": 0.39, "angle_from_the_leaving_atom": 113}, {"atoms": "Si2–Si4", "group": "SiH₃", "length_ang": 2.355, "bond_order": 0.97, "charge": 0.38, "angle_from_the_leaving_atom": 112}]}, {"point": "saddle 1", "what": "Between the two ends of its descents, Si2–F6 forms, H20 moves from O9 to O10 and H26 moves from F6 to O7.", "unstable_mode_per_cm": "145i", "that_mode_mostly_changes": ["Si2–F6", "F6–H26", "O7–H26"], "free_energy_at_25_C_kJ_per_mol": {"ωB97M-V": 53.4, "PBE0-D3(BJ)": 63.3, "r²SCAN-D4": 58.6, "LC-ωPBE-D3(BJ)": 56.7, "ωB97M-V in C-PCM": 71.3}, "energy_without_thermal_terms_by_ωB97M-V_kJ_per_mol": -12.3, "note": "By ωB97M-V, with the thermal terms, it lies under a neighbouring minimum, and so is no barrier from that side.", "centre": "Si2", "centre's_charge": 0.51, "centre's_neighbours": [{"atoms": "Si2–Si5", "group": "SiH₃, which leaves", "length_ang": 2.345, "bond_order": 0.97, "charge": 0.41}, {"atoms": "Si2–F1", "group": "F", "length_ang": 1.758, "bond_order": 0.45, "charge": -0.6, "hydrogen_bonds_accepted": 1, "angle_from_the_leaving_atom": 100}, {"atoms": "Si2–Si3", "group": "SiH₃", "length_ang": 2.349, "bond_order": 0.97, "charge": 0.4, "angle_from_the_leaving_atom": 115}, {"atoms": "Si2–Si4", "group": "SiH₃", "length_ang": 2.353, "bond_order": 0.97, "charge": 0.39, "angle_from_the_leaving_atom": 114}, {"atoms": "Si2–F6", "group": "F", "length_ang": 2.21, "bond_order": 0.19, "charge": -0.6, "hydrogen_bonds_accepted": 1, "angle_from_the_leaving_atom": 81}], "other_changing_bonds": [{"atoms": "F6–H26", "length_ang": 1.22, "bond_order": 0.34}, {"atoms": "O7–H26", "length_ang": 1.138, "bond_order": 0.49}, {"atoms": "O9–H20", "length_ang": 1.353, "bond_order": 0.3}, {"atoms": "O10–H20", "length_ang": 1.102, "bond_order": 0.53}]}, {"point": "intermediate 1", "what": "an adduct", "molecules": "Si₄H₉F₂⁻ + 2 H₃O⁺ + 2 H₂O", "free_energy_at_25_C_kJ_per_mol": {"ωB97M-V": 54.3, "PBE0-D3(BJ)": 65.3, "r²SCAN-D4": 61.4, "LC-ωPBE-D3(BJ)": 58.0, "ωB97M-V in C-PCM": 76.0}, "energy_without_thermal_terms_by_ωB97M-V_kJ_per_mol": -17.3, "centre": "Si2", "centre's_charge": 0.55, "centre's_neighbours": [{"atoms": "Si2–Si5", "group": "SiH₃, which leaves", "length_ang": 2.352, "bond_order": 0.96, "charge": 0.38}, {"atoms": "Si2–F1", "group": "F", "length_ang": 1.845, "bond_order": 0.37, "charge": -0.61, "hydrogen_bonds_accepted": 1, "angle_from_the_leaving_atom": 93}, {"atoms": "Si2–Si3", "group": "SiH₃", "length_ang": 2.353, "bond_order": 0.96, "charge": 0.38, "angle_from_the_leaving_atom": 128}, {"atoms": "Si2–Si4", "group": "SiH₃", "length_ang": 2.347, "bond_order": 0.97, "charge": 0.4, "angle_from_the_leaving_atom": 116}, {"atoms": "Si2–F6", "group": "F", "length_ang": 1.929, "bond_order": 0.32, "charge": -0.61, "hydrogen_bonds_accepted": 1, "angle_from_the_leaving_atom": 86}]}, {"point": "saddle 2", "what": "Between the two ends of its descents, Si2–Si5 breaks, H22 moves from O7 to O8, H25 moves from O8 to Si5 and H28 moves from O10 to O8.", "unstable_mode_per_cm": "80i", "that_mode_mostly_changes": ["Si2–Si5", "Si5–H25"], "free_energy_at_25_C_kJ_per_mol": {"ωB97M-V": 126.4, "PBE0-D3(BJ)": 137.1, "r²SCAN-D4": 132.2, "LC-ωPBE-D3(BJ)": 147.9, "ωB97M-V in C-PCM": 152.7}, "energy_without_thermal_terms_by_ωB97M-V_kJ_per_mol": 63.4, "centre": "Si2", "centre's_charge": 1.13, "centre's_neighbours": [{"atoms": "Si2–Si5", "group": "SiH₃, which leaves", "length_ang": 3.942, "bond_order": 0, "charge": -0.2}, {"atoms": "Si2–F1", "group": "F", "length_ang": 1.65, "bond_order": 0.59, "charge": -0.56, "hydrogen_bonds_accepted": 1, "angle_from_the_leaving_atom": 92}, {"atoms": "Si2–Si3", "group": "SiH₃", "length_ang": 2.359, "bond_order": 0.94, "charge": 0.37, "angle_from_the_leaving_atom": 71}, {"atoms": "Si2–Si4", "group": "SiH₃", "length_ang": 2.364, "bond_order": 0.94, "charge": 0.35, "angle_from_the_leaving_atom": 69}, {"atoms": "Si2–F6", "group": "F", "length_ang": 1.635, "bond_order": 0.62, "charge": -0.59, "hydrogen_bonds_accepted": 0, "angle_from_the_leaving_atom": 166}], "other_changing_bonds": [{"atoms": "Si5–H25", "length_ang": 2.101, "bond_order": 0.31}, {"atoms": "O7–H22", "length_ang": 1.045, "bond_order": 0.61}, {"atoms": "O8–H22", "length_ang": 1.485, "bond_order": 0.21}, {"atoms": "O8–H25", "length_ang": 1.072, "bond_order": 0.59}, {"atoms": "O8–H28", "length_ang": 1.468, "bond_order": 0.23}, {"atoms": "O10–H28", "length_ang": 1.053, "bond_order": 0.6}]}, {"point": "the products' complex", "molecules": "Si₃H₆F₂ + SiH₄ + H₃O⁺ + 3 H₂O", "free_energy_at_25_C_kJ_per_mol": {"ωB97M-V": -80.2, "PBE0-D3(BJ)": -47.0, "r²SCAN-D4": -60.4, "LC-ωPBE-D3(BJ)": -61.5, "ωB97M-V in C-PCM": -75.0}, "energy_without_thermal_terms_by_ωB97M-V_kJ_per_mol": -131.4, "centre": "Si2", "centre's_charge": 1.13, "centre's_neighbours": [{"atoms": "Si2–Si5", "group": "SiH₄, which leaves", "length_ang": 4.132, "bond_order": 0, "charge": 0.58}, {"atoms": "Si2–F1", "group": "F", "length_ang": 1.637, "bond_order": 0.61, "charge": -0.57, "hydrogen_bonds_accepted": 1}, {"atoms": "Si2–Si3", "group": "SiH₃", "length_ang": 2.358, "bond_order": 0.94, "charge": 0.37}, {"atoms": "Si2–Si4", "group": "SiH₃", "length_ang": 2.36, "bond_order": 0.94, "charge": 0.35}, {"atoms": "Si2–F6", "group": "F", "length_ang": 1.637, "bond_order": 0.61, "charge": -0.58, "hydrogen_bonds_accepted": 0}]}], "barrier": {"at_25_C_kJ_per_mol": {"ωB97M-V": 126.4, "PBE0-D3(BJ)": 137.1, "r²SCAN-D4": 132.2, "LC-ωPBE-D3(BJ)": 147.9, "ωB97M-V in C-PCM": 152.7}, "range_over_the_methods_kJ_per_mol": 26.3, "that_range_as_percent_of_ωB97M-V's_barrier": 21, "by_ωB97M-V_it_runs": "from the separate reactants to saddle 2", "its_parts_by_ωB97M-V_kJ_per_mol": {"energy_in_a_vacuum": 177.4, "the_continuum": -114.0, "zero_point_energy": 7.4, "thermal_enthalpy": -0.8, "minus_T_times_entropy": 56.4}, "the_same_rise_by_the_structures'_B3LYP-D4_kJ_per_mol": 147.9}, "rates": [{"celsius": 25, "barrier_by_ωB97M-V_kJ_per_mol": 126.4, "log10_of_the_rate_per_second_with_1_mol_per_L_of_etchant_with_its_parts_together": {"ωB97M-V": -9.4, "PBE0-D3(BJ)": -11.2, "r²SCAN-D4": -10.4, "LC-ωPBE-D3(BJ)": -13.1, "ωB97M-V in C-PCM": -14.0}}, {"celsius": 80, "barrier_by_ωB97M-V_kJ_per_mol": 137.0, "log10_of_the_rate_per_second_with_1_mol_per_L_of_etchant_with_its_parts_together": {"ωB97M-V": -7.4, "PBE0-D3(BJ)": -9.0, "r²SCAN-D4": -8.3, "LC-ωPBE-D3(BJ)": -10.6, "ωB97M-V in C-PCM": -11.3}}], "other_minima": [{"point": "intermediate 2", "what": "an intermediate with the bond broken and a new group on the centre", "molecules": "Si₃H₆F₂ + SiH₃⁻ + 2 H₃O⁺ + 2 H₂O", "free_energy_at_25_C_kJ_per_mol": {"ωB97M-V": 155.0, "PBE0-D3(BJ)": 162.9, "r²SCAN-D4": 159.5, "LC-ωPBE-D3(BJ)": 179.7, "ωB97M-V in C-PCM": 179.4}, "energy_without_thermal_terms_by_ωB97M-V_kJ_per_mol": 96.3, "centre": "Si2", "centre's_charge": 1.12, "centre's_neighbours": [{"atoms": "Si2–Si5", "group": "SiH₃, which leaves", "length_ang": 5.688, "bond_order": 0, "charge": -0.25}, {"atoms": "Si2–F1", "group": "F", "length_ang": 1.646, "bond_order": 0.6, "charge": -0.56, "hydrogen_bonds_accepted": 1, "angle_from_the_leaving_atom": 66}, {"atoms": "Si2–Si3", "group": "SiH₃", "length_ang": 2.356, "bond_order": 0.95, "charge": 0.37, "angle_from_the_leaving_atom": 42}, {"atoms": "Si2–Si4", "group": "SiH₃", "length_ang": 2.356, "bond_order": 0.95, "charge": 0.39, "angle_from_the_leaving_atom": 144}, {"atoms": "Si2–F6", "group": "F", "length_ang": 1.646, "bond_order": 0.6, "charge": -0.56, "hydrogen_bonds_accepted": 1, "angle_from_the_leaving_atom": 109}]}], "ways_into_side_wells": [{"from": "intermediate 1", "to": "intermediate 2", "point": "held point 1", "what": "No lower saddle was found for this part, in which Si2–Si5 breaks. In its place this is the structure relaxed with Si2–Si5 held apart, from which DFT falls to the bonded side when it's let go.", "force_left_on_that_bond_eV_per_ang": 0.1, "free_energy_at_25_C_kJ_per_mol": {"ωB97M-V": 122.2, "PBE0-D3(BJ)": 133.8, "r²SCAN-D4": 127.4, "LC-ωPBE-D3(BJ)": 142.9, "ωB97M-V in C-PCM": 152.8}, "energy_without_thermal_terms_by_ωB97M-V_kJ_per_mol": 61.5, "note": "By ωB97M-V, with the thermal terms, it lies under a neighbouring minimum, and so is no barrier from that side.", "centre": "Si2", "centre's_charge": 1.14, "centre's_neighbours": [{"atoms": "Si2–Si5", "group": "SiH₃, which leaves", "length_ang": 3.817, "bond_order": 0.05, "charge": -0.22}, {"atoms": "Si2–F1", "group": "F", "length_ang": 1.629, "bond_order": 0.62, "charge": -0.58, "hydrogen_bonds_accepted": 0, "angle_from_the_leaving_atom": 90}, {"atoms": "Si2–Si3", "group": "SiH₃", "length_ang": 2.36, "bond_order": 0.94, "charge": 0.35, "angle_from_the_leaving_atom": 73}, {"atoms": "Si2–Si4", "group": "SiH₃", "length_ang": 2.36, "bond_order": 0.94, "charge": 0.34, "angle_from_the_leaving_atom": 68}, {"atoms": "Si2–F6", "group": "F", "length_ang": 1.641, "bond_order": 0.6, "charge": -0.59, "hydrogen_bonds_accepted": 0, "angle_from_the_leaving_atom": 168}]}], "net_reaction": {"about": "That bond's reaction with the neutral reagent, between separate molecules in the continuum with no explicit water, each at 1 mol/L but for water, which is pure. Against eight measured equilibria, ωB97M-V's net reactions are 28 kJ/mol (109%) too favourable for the four in which HF replaces a borate's OH, and 6 (47%) off on average for the rest. Against the NBS tables (Wagman et al., J. Phys. Chem. Ref. Data 11, Suppl. 2, 1982), ωB97M-V in SMD hydrates a lone HF 14 kJ/mol (43%) too weakly, and a water 4 kJ/mol (16%) too strongly, which by itself makes the side with HF too high.", "smiles": "F + F[Si]([SiH3])([SiH3])[SiH3] >> F[Si](F)([SiH3])[SiH3] + [SiH4]", "free_energy_at_25_C_kJ_per_mol": {"ωB97M-V": -130.2, "PBE0-D3(BJ)": -105.8, "r²SCAN-D4": -123.8, "LC-ωPBE-D3(BJ)": -113.7, "CCSD(T)": -124.0, "ωB97M-V in C-PCM": -131.6}, "energy_without_thermal_terms_by_ωB97M-V_kJ_per_mol": -122.4}, "other_saddles_or_held_points": {"about": "These are the structures' own B3LYP-D4 energies, with no thermal terms, above the reactants' complex. None is on the paths above.", "list": [{"between": ["the reactants' complex", "a side reaction's product"], "is_a_saddle": true, "energy_kJ_per_mol": 85.5, "changing_bonds_ang": ["Si–F 1.80", "O–H 1.13", "O–H 1.10", "O–H 1.36", "O–H 1.31"]}, {"between": ["the products' complex", "intermediate 2"], "is_a_saddle": true, "energy_kJ_per_mol": 135.2, "changing_bonds_ang": ["O–H 1.56", "O–H 1.05", "O–H 1.25", "O–H 1.17", "O–H 1.46", "O–H 1.03"]}]}, "starts_in_the_search": 8249, "series": ["Si–SiH₃, with F or SiH₃ on the centre, in which what changes is the number of SiH₃ groups on the centre", "MF with three M′H₃ groups, one of which leaves, in which what changes is the elements M and M′", "Si(SiH₃)₂F–SiH₃ with each etchant"], "structures_ang": {"the separate cluster": ["F -0.665 1.652 -1.387", "Si -0.177 0.442 -0.370", "Si -0.262 -1.583 -1.567", "Si 2.020 0.928 0.317", "Si -1.659 0.408 1.457", "H 0.639 -1.534 -2.748", "H 0.185 -2.668 -0.656", "H -1.647 -1.870 -2.024", "H 2.937 0.975 -0.852", "H 2.462 -0.149 1.241", "H 2.073 2.232 1.028", "H -1.228 -0.676 2.378", "H -1.630 1.705 2.182", "H -3.047 0.138 1.001"], "the reactants' complex": ["F 0.115 -1.439 1.879", "Si 0.399 0.179 2.210", "Si 2.716 0.512 1.969", "Si -0.823 1.419 0.625", "Si -0.345 0.555 4.410", "F -2.452 -1.821 -1.509", "O 1.507 -1.129 -1.942", "O 0.136 0.698 -3.443", "O -2.414 0.178 -2.772", "O -0.143 -2.440 -0.644", "H 3.005 1.947 2.225", "H 3.130 0.170 0.582", "H 3.477 -0.327 2.929", "H -0.198 1.317 -0.715", "H -0.818 2.840 1.061", "H -2.222 0.926 0.561", "H -1.805 0.301 4.516", "H -0.064 1.974 4.746", "H 0.379 -0.331 5.357", "H -2.440 -0.914 -2.098", "H 0.574 -1.856 -1.196", "H 1.047 -0.433 -2.478", "H 2.111 -0.652 -1.349", "H 0.372 1.613 -3.219", "H 0.325 0.612 -4.392", "H -1.482 0.385 -3.060", "H -2.940 0.088 -3.584", "H -0.081 -2.176 0.301", "H -1.069 -2.196 -0.969"], "saddle 1": ["F -1.266 -1.962 -0.802", "Si -0.553 -1.203 0.615", "Si -1.946 0.687 0.698", "Si 1.631 -1.284 -0.258", "Si -0.994 -2.844 2.231", "F 0.302 -0.194 2.386", "O 1.526 1.796 2.069", "O 1.516 2.284 -0.539", "O -0.348 1.597 -2.504", "O -1.165 -0.650 -3.057", "H -2.743 0.639 1.952", "H -1.178 1.957 0.691", "H -2.893 0.706 -0.449", "H 2.011 -2.720 -0.368", "H 2.646 -0.597 0.578", "H 1.672 -0.709 -1.628", "H -1.869 -2.309 3.306", "H 0.275 -3.308 2.853", "H -1.670 -4.028 1.630", "H -0.775 0.345 -2.785", "H 2.449 1.666 2.349", "H 0.022 2.014 -3.299", "H 1.543 1.999 1.081", "H 2.396 2.070 -0.893", "H 1.445 3.249 -0.633", "H 0.949 0.828 2.235", "H 0.328 1.721 -1.793", "H -1.253 -1.208 -2.234", "H -2.058 -0.543 -3.432"], "intermediate 1": ["F 0.749 -2.273 -0.150", "Si 1.300 -0.516 -0.273", "Si 0.671 -0.226 1.975", "Si 3.556 -1.054 -0.631", "Si 0.005 -0.118 -2.196", "F 1.822 1.336 -0.407", "O -1.988 1.943 0.673", "O 0.189 3.131 0.011", "O -2.952 -0.643 0.010", "O -1.705 -2.779 0.170", "H -0.732 -0.656 2.216", "H 0.813 1.175 2.455", "H 1.543 -1.089 2.821", "H 4.405 -0.447 0.432", "H 3.808 -2.521 -0.630", "H 4.025 -0.511 -1.936", "H 0.921 0.180 -3.333", "H -0.837 -1.281 -2.585", "H -0.885 1.062 -2.032", "H -0.709 -2.622 0.052", "H -2.108 2.004 1.637", "H 0.488 3.685 0.756", "H -3.298 -0.517 -0.888", "H 0.905 2.400 -0.159", "H -0.691 2.669 0.291", "H -2.216 -1.837 0.112", "H -2.510 0.204 0.249", "H -2.729 2.451 0.299", "H -1.843 -3.151 1.061"], "saddle 2": ["F -1.693 1.273 1.018", "Si -1.295 0.119 2.128", "Si -0.130 1.224 3.857", "Si -0.622 -1.811 0.940", "Si 2.527 0.285 1.174", "F -2.760 -0.240 2.757", "O -1.277 1.359 -1.667", "O 1.214 0.957 -1.632", "O -1.780 -0.906 -2.886", "O 0.820 -1.087 -3.040", "H 0.513 0.236 4.755", "H 0.862 2.174 3.306", "H -1.161 1.979 4.621", "H -1.809 -2.707 0.880", "H 0.476 -2.505 1.650", "H -0.218 -1.450 -0.435", "H 3.583 -0.799 1.031", "H 1.864 -0.237 2.436", "H 3.380 1.367 1.812", "H -2.287 -0.854 -3.714", "H -1.598 0.504 -2.104", "H -0.235 1.281 -1.631", "H -1.588 1.361 -0.733", "H 1.780 1.652 -2.013", "H 1.600 0.747 -0.655", "H 1.145 -0.976 -3.953", "H -2.200 -1.607 -2.357", "H 1.083 -0.235 -2.480", "H -0.195 -1.106 -3.064"], "the products' complex": ["F -0.200 0.654 -1.645", "Si -1.227 -0.551 -1.228", "Si -1.130 -2.265 -2.845", "Si -1.038 -1.050 1.071", "Si -2.592 3.036 0.302", "F -2.671 0.196 -1.421", "O 1.449 2.205 0.115", "O 1.459 -1.679 -0.957", "O 2.581 -0.727 2.983", "O 2.753 0.037 0.535", "H -0.940 -3.564 -2.153", "H -2.401 -2.298 -3.613", "H 0.004 -2.018 -3.770", "H -2.375 -0.905 1.701", "H -0.574 -2.451 1.223", "H -0.078 -0.131 1.726", "H -2.509 4.279 1.110", "H -3.984 2.526 0.324", "H -2.181 3.328 -1.092", "H 2.683 -0.246 1.517", "H 0.947 2.483 0.898", "H 1.912 -1.679 -1.817", "H 3.236 -0.308 3.565", "H 1.548 -2.590 -0.630", "H 0.773 1.916 -0.525", "H 2.275 -0.659 -0.027", "H 1.718 -0.482 3.355", "H -1.680 2.023 0.886", "H 2.242 0.922 0.411"], "intermediate 2": ["F 0.944 -0.309 -2.173", "Si -0.291 -1.386 -2.015", "Si -0.340 -2.082 0.235", "Si -0.173 -2.889 -3.826", "Si 2.132 0.032 2.931", "F -1.601 -0.418 -2.254", "O -0.657 2.461 0.549", "O -2.615 1.561 -0.650", "O -0.716 1.706 2.987", "O 1.589 1.545 -0.242", "H -0.386 -0.875 1.094", "H -1.552 -2.914 0.431", "H 0.882 -2.876 0.503", "H 1.084 -3.665 -3.701", "H -1.348 -3.791 -3.751", "H -0.188 -2.113 -5.090", "H 2.196 -1.488 3.004", "H 3.494 0.319 3.553", "H 2.650 0.094 1.473", "H 0.158 1.203 3.089", "H -0.662 3.433 0.500", "H 0.669 1.924 0.054", "H -0.704 2.209 1.552", "H -1.755 1.954 -0.111", "H -2.313 0.849 -1.260", "H -0.665 2.434 3.627", "H -3.232 1.152 -0.012", "H 1.446 0.942 -1.008", "H 1.957 0.987 0.510"], "held point 1": ["F -1.185 0.323 0.504", "Si -1.069 -1.094 1.300", "Si 0.069 -0.713 3.332", "Si -0.534 -2.814 -0.225", "Si 2.670 -1.225 0.546", "F -2.631 -1.354 1.729", "O 0.247 2.939 -0.438", "O 1.184 0.810 -1.426", "O -2.128 2.575 -1.450", "O -1.007 0.566 -2.671", "H -0.915 -0.109 4.272", "H 0.539 -2.001 3.897", "H 1.204 0.223 3.157", "H -0.301 -2.242 -1.574", "H -1.708 -3.729 -0.302", "H 0.639 -3.597 0.225", "H 2.359 -2.027 1.795", "H 3.837 -0.413 1.089", "H 3.450 -2.285 -0.215", "H -2.830 2.352 -0.815", "H 0.245 2.924 0.537", "H 0.712 2.068 -0.786", "H -0.717 2.890 -0.758", "H 1.926 0.976 -2.034", "H 1.529 0.092 -0.743", "H -1.555 1.305 -2.239", "H -2.486 3.287 -2.008", "H -0.088 0.555 -2.177", "H -1.459 -0.285 -2.519"]}, "run_times": ["search by a learned potential (OrbMol-v2) plus a model of solvation (29 atoms): 732 s on 32 vCPUs (Intel Xeon).", "convergence of saddles, with the descents to their ends, by B3LYP-D4 in C-PCM water, in PySCF, 5 runs (29 atoms): 795 to 4,160 s each on 8 vCPUs (AMD EPYC, Intel Xeon).", "relaxation of the lowest candidates by B3LYP-D4 in C-PCM water, in PySCF, 5 runs (29 atoms): 65 to 2,503 s each on 8 vCPUs (AMD EPYC, Intel Xeon).", "vibrations by B3LYP-D4 in C-PCM water, in PySCF, 7 runs (29 atoms): 697 to 1,165 s each on 32 vCPUs (AMD EPYC, Intel Xeon).", "def2-TZVPD single points in PySCF, in four functionals in SMD water, and in ωB97M-V also in C-PCM and a vacuum, 15 runs (2 to 29 atoms): 11 to 1,709 s each on 4 vCPUs (AMD EPYC, Intel Xeon).", "search by a learned potential (OrbMol-v2) plus a model of solvation, 4 runs (11 to 15 atoms): 17 to 392 s each on 16 vCPUs (AMD EPYC, Intel Xeon).", "relaxation of the lowest candidates by B3LYP-D4 in C-PCM water, in PySCF, 9 runs (2 to 15 atoms): 12 to 165 s each on 4 vCPUs (AMD EPYC, Intel Xeon).", "vibrations by B3LYP-D4 in C-PCM water, in PySCF (14 atoms): 146 s on 16 vCPUs (AMD EPYC).", "vibrations by B3LYP-D4 in C-PCM water, in PySCF, 4 runs (2 to 15 atoms): 7 to 311 s each on 4 vCPUs (AMD EPYC).", "search by a learned potential (OrbMol-v2) plus a model of solvation, 2 runs (2 to 5 atoms): 11 to 16 s each on 4 vCPUs (AMD EPYC)."]}